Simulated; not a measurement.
{"formula": "Gd2Si2O7", "space_group": "P4_12_12", "property": "effective masses", "method": {"name": "r²SCAN without spin–orbit coupling or phonons, as the bare bands' conductivity masses, averaged over each edge's carriers at 300 K", "program": "The DFT code and BoltzTraP2 26.3.1"}, "notes": ["A carrier's mass is the harmonic mean over directions.", "The distance to the next band is the least at one k-point, among the states within 0.1 eV of the edge.", "Spin–orbit coupling on its heavy atoms can change the masses markedly.", "The moments are held in their order, which a real crystal may have lost at 300 K. Another order, even of nearly the same energy, can halve or double a heavy mass.", "Values are capped at 50 mₑ. A heavier mass is only rough, and the interpolation's noise can make it far too light.", "The remaining notes are on the crystal's structure and ground state.", "The gap in r²SCAN is typically 20 to 30% too narrow, by our tests.", "r²SCAN can choose the wrong magnetic order, or give one to a crystal that really has none."], "caution": "Some of these results are doubtful; see the notes after them.", "structure": {"cell": {"a": 6.729, "c": 12.237}, "sites": [["Gd", "8b", 0.1208, 0.3471, 0.1169], ["Si", "8b", 0.0966, 0.1561, 0.6252], ["O", "4a", 0.8152, 0.8152, 0], ["O", "8b", 0.0211, 0.0661, 0.8784], ["O", "8b", 0.0497, 0.6653, 0.1731], ["O", "8b", 0.1385, 0.2957, 0.3007]], "relaxed_in": "r²SCAN", "starting_structure": "a calculated one from the Open Quantum Materials Database"}, "values": {"electron_mass_mₑ": "over 50", "electron_masses_by_direction_mₑ": {"in the ab plane": "over 50", "along c": "over 50"}, "electron_density_of_states_mass_mₑ": 28, "effective_density_of_conduction_states_at_300_K_per_cm3": 3.7e+21, "conduction_bottom_at": "M", "distance_to_the_next_conduction_band_of_its_spin_eV": 0.0, "hole_mass_mₑ": 3.8, "hole_masses_by_direction_mₑ": {"in the ab plane": 2.6, "along c": 39}, "hole_density_of_states_mass_mₑ": 7.7, "effective_density_of_valence_states_at_300_K_per_cm3": 5.4e+20, "valence_top_at": "X", "distance_to_the_next_valence_band_of_its_spin_eV": 0.0}, "ground_state": {"method": "r²SCAN", "program": "dft", "energy_above_hull_meV_per_atom": 12, "magnetic_order": "antiferromagnetic", "kind_of_order_is_decided_in_this_method": false}, "notes_on_the_results": {"notes": ["Electrons, whose edge lies at M: 360 mₑ in the ab plane and 100 along c, with a harmonic mean of 200. Their density-of-states mass, with all bands and valleys, is 28.0 mₑ. At the edge's own wavevector, the next band of its spin lies 0.03 eV higher. Among the states within 0.1 eV of the edge, that vertical distance falls to zero.", "HSE06 puts the conduction bottom at Γ, so the electrons' masses may differ from these.", "The conduction bottom is probably gadolinium's empty 4f level, as it chiefly was in 161 of the 162 similar crystals with such heavy electrons whose edges we analysed. The electrons' masses then depend strongly on where that level falls, and in one repeat a second code's was nearly three times as heavy.", "A check of the slopes at some points suggests that the interpolation makes the electrons about 7% too light.", "The remaining notes are on the crystal's structure and ground state.", "The crystal lies 12 meV per atom above another structure of this formula, a measured one (COD 8103805) in space group P-1.", "The magnetic order is undecided, since the lowest states are too close to rank with confidence."], "on_the_method": {"known_error": "We have no test on magnets or on bands as narrow as its electrons' and holes', whose masses depend strongly on the functional, and whose real carriers often hop as small polarons."}}, "run_times": {"this_property": ["r²SCAN single point with band energies, 8 runs (44 atoms, 64 k-points, spin-polarised): from 46 s (bands at 1 k-point) to 4.6 min (bands at 166 k-points) on 16 vCPUs (AMD EPYC), summing to 25 min.", "BoltzTraP2, band interpolation and Boltzmann transport (44 atoms, 80 bands, 261 irreducible k-points): 10 s on 4 vCPUs (Intel Xeon).", "Together these used 6.6 vCPU-hours."]}}